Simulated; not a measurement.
{"formula": "Ti2Ni9Al", "space_group": "P4/mmm", "property": "magnetic ground state among collinear orders", "method": {"name": "r²SCAN", "program": "dft", "known_error": "On metals of V to Ni other than oxides and halides in our tests, it told rightly whether a magnet has a net moment or is an antiferromagnet in 82 of 96, made strong magnets' net moments 14% too large on average, and gave moments to 13 of 22 that have no magnetic order. Its competing phases and elements may have used any of our builds. Put on one zero, their energies agreed within 0.13 meV per atom in nine of ten, but about one magnetic run in fifty ended in another state."}, "notes": ["The moments are spins alone, and a site's is that within a sphere whose radius is about 0.4 of its atom's shortest bond.", "A label such as Ni1 counts that element's sites, in the structure's order.", "Moments that are too large can reverse the polarisation's sign, as they do in iron.", "In our tests r²SCAN made most magnetic metals' net moments too large, a few by over half. A weak moment can be several times too large, and even a large one may not be real."], "caution": "Some of these results are doubtful; see the notes after them.", "structure": {"cell": {"a": 3.561, "c": 10.622}, "sites": [["Ti", "2g", 0, 0, 0.3296], ["Ni", "1c", 0.5, 0.5, 0], ["Ni", "2e", 0, 0.5, 0.5], ["Ni", "2h", 0.5, 0.5, 0.3318], ["Ni", "4i", 0, 0.5, 0.1641], ["Al", "1a", 0, 0, 0]], "relaxed_in": "r²SCAN", "starting_structure": "a calculated one from the Alexandria database"}, "values": {"magnetic_order": "ferromagnetic", "kind_of_order_is_decided_in_this_method": false, "net_moment_μB_per_formula_unit": 0.5, "magnetisation_T": 0.043, "site_moments_μB": {"Ti": -0.04, "Ni1": 0.18, "Ni3": 0.04, "Ni4": 0.1}, "spin_polarisation_at_fermi_level_percent": -70, "list_of_orders": [{"order": "parallel spins", "energy_meV_per_magnetic_atom": 0}, {"order": "spins opposed in all of the Ni1–Ni1 pairs at 10.62 Å", "energy_meV_per_magnetic_atom": 0.4}, {"order": "no moments", "energy_meV_per_magnetic_atom": 2.0}]}, "ground_state": {"method": "r²SCAN", "program": "dft", "energy_above_hull_meV_per_atom": 1}, "notes_on_the_results": {"notes": ["By their coarse meshes of k-points, the list's energies can be several meV off.", "The polarisation is averaged over about 0.1 eV, and is negative since it favours the minority spin.", "The magnetic order is undecided, since the lowest states are too close to rank with confidence. One of them has opposed spins and no net moment, and the values are for another. DFT often gives a metal weak moments that the real one lacks, so this one's may not be real.", "This is the lowest state found from nine collinear starts. The list's distances and energies, per magnetic atom, are from rougher runs with fewer k-points, on the structure relaxed from parallel spins. With the full k-points, and relaxed only where that promised a gain, the best other state lies 0.5 meV per magnetic atom higher. The atoms that count as magnetic here are 5/9 of the Ni."]}}